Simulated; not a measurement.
{"formula": "La2Mn2Si2N", "space_group": "C2/m", "property": "relaxed structure and formation energy", "method": {"name": "r²SCAN", "program": "dft", "known_error": "On magnetic metals in our tests, it missed measured formation enthalpies by 0.08 eV per atom and volumes by 2% on average. Its competing phases and elements may have used any of our builds. Put on one zero, their energies agreed within 0.13 meV per atom in nine of ten, but about one magnetic run in fifty ended in another state."}, "notes": ["A learned potential took the relaxation's first steps, and DFT finished it. No distortion of lower symmetry was looked for, except any that an order of spins or orbitals brings, so the crystal may be unstable against one.", "The hull is built from a list of measured and predicted phases of these elements, in the same method. Most of those were relaxed by a learned potential and then loosely by DFT, which in a few left the potential's cell as it was.", "In our tests the cohesive energies of 22 transition metals missed by 0.4 eV per atom on average, and a compound carries its elements' errors in proportion.", "The states at the Fermi level are averaged over about 0.1 eV.", "Our list of phases has no other structure of this formula, so none was compared.", "r²SCAN can give a metal moments that are too large, or that the real one lacks, and can choose the wrong order."], "values": {"formation_energy_eV_per_atom": -0.853, "energy_above_hull_meV_per_atom": 35, "cohesive_energy_eV_per_atom": 4.92, "band_gap_eV": 0.0, "states_at_fermi_level_per_eV_per_atom": 0.28, "unenhanced_sommerfeld_coefficient_mJ_per_K2_per_mol_of_atoms": 0.66, "density_g_per_cm3": 5.79, "volume_Å3_per_atom": 18.77, "magnetic_order": "antiferromagnetic", "kind_of_order_is_decided_in_this_method": true, "net_moment_μB_per_formula_unit": 0.0, "dimensions_of_bonding": 3, "is_polar": false, "nearest_neighbours_Å": {"Mn–N": 1.93, "Mn–Si": 2.52, "La–N": 2.68}, "neighbours": {"La": "2 N at 2.68 Å (99° apart), 5 Si (1 at 3.18 and 4 at 3.20 Å), 6 Mn at 3.18 to 3.64 Å and 3 La (1 at 3.48 and 2 at 3.92 Å)", "Mn": "1 N at 1.93 Å, 3 Si (1 at 2.52 and 2 at 2.54 Å), 2 Mn at 2.91 Å and 5 La (2 at 3.18, 1 at 3.36 and 2 at 3.43 Å)", "Si": "3 Mn (1 at 2.52 and 2 at 2.54 Å), 1 Si at 2.66 Å and 5 La (1 at 3.18 and 4 at 3.20 Å)", "N": "2 Mn at 1.93 Å (180° apart) and 4 La at 2.68 Å [NMn₂La₄ octahedron, angles 81 to 99°]"}, "lowest_mixture_of_other_formulas": [{"formula": "LaMn2Si2", "space_group": "I4/mmm", "share_of_atoms": 0.714, "formation_energy_eV_per_atom": -0.631, "structure_is_from": "the Materials Project"}, {"formula": "LaN", "space_group": "I4mm", "share_of_atoms": 0.286, "formation_energy_eV_per_atom": -1.531, "structure_is_from": "our own calculations"}], "energy_above_that_mixture_meV_per_atom": 35}, "structure": {"cell": {"a": 11.27, "b": 4.085, "c": 7.304, "beta": 128.61}, "sites": [["La", "4i", 0.4382, 0, 0.7142], ["Mn", "4i", 0.1984, 0, 0.078], ["Si", "4i", 0.1458, 0, 0.6878], ["N", "2a", 0, 0, 0]], "relaxed_in": "r²SCAN", "before_relaxation": {"source": "a calculated one from the Alexandria database", "space_group": "C2/m", "cell": {"a": 11.095, "b": 4.045, "c": 7.135, "beta": 128.93}, "sites": [["La", "4i", 0.4432, 0, 0.705], ["Mn", "4i", 0.1901, 0, 0.0837], ["Si", "4i", 0.1813, 0, 0.7479], ["N", "2a", 0, 0, 0]]}}, "notes_on_the_results": {"notes": ["The formation energy is relative to double hcp La, antiferromagnetic δ-Mn (lower in r²SCAN than its usual form), diamond Si and N₂ molecules.", "The LaN in the mixture lies 12 meV per atom below a measured form, which is in space group Fm-3m (COD 1537959).", "The relaxed crystal is itself among the listed phases, one from Alexandria.", "It has no gap, as the valence and conduction bands overlap, by at least 0.25 eV."]}, "run_times": {"relaxation_and_ground_state": ["The learned potential PET-OMat, first guess at the structure, which DFT may not use (7 atoms): 21 s on 4 vCPUs (AMD EPYC).", "r²SCAN single point, 38 runs: from 8 s (7 atoms, 80 k-points, spin-polarised) to 75 s (28 atoms, 100 k-points, spin-polarised, light settings) on 4 vCPUs, summing to 21 min.", "r²SCAN relaxation, 7 runs (spin-polarised): from 43 s (7 atoms, 360 k-points, 6 steps) to 97 s (14 atoms, 150 k-points, 8 steps) on 4 vCPUs, summing to 7.9 min.", "r²SCAN relaxation, 3 runs (spin-polarised): from 23 s (7 atoms, 288 k-points, 9 steps) to 71 s (14 atoms, 180 k-points, 10 steps) on 16 vCPUs (AMD EPYC), summing to 2.1 min.", "r²SCAN relaxation (14 atoms, 140 k-points, spin-polarised, 9 steps): 5 s on one H100 GPU.", "r²SCAN single point with band energies (14 atoms, 384 k-points, bands at 270 k-points, spin-polarised): 62 s on 16 vCPUs (AMD EPYC).", "r²SCAN single point with band energies, 2 runs (14 atoms, 384 k-points, spin-polarised): 52 s (bands at 49 k-points) and 85 s (bands at 40 k-points) on 4 vCPUs (AMD EPYC 9R45).", "Together these used 2.9 vCPU-hours and 5 s of an H100."]}}